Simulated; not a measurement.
{"formula": "GaN", "space_group": "P6_3mc", "property": "Bader charges", "method": {"name": "r²SCAN, with Bader's analysis of the density", "program": "our DFT code", "known_error": "In our tests on over 100 crystals, our DFT code's and VASP's mean charges of an element differed by 0.01 e in the median, and by about 0.3 e at most, in perchlorates, where our DFT code's match a calculation with all the electrons."}, "notes": ["A Bader charge is not an oxidation state: in a salt it's usually smaller, and in an alloy it also counts how the atoms share the space.", "Our own script averages the atoms' charges, and gives any maximum of the density on a bond between two like atoms of a non-metal or metalloid to those atoms.", "The remaining notes are on the crystal's structure and ground state.", "The gap in r²SCAN is typically 20 to 30% too narrow, by our tests."], "structure": {"cell": {"a": 3.183, "c": 5.183}, "sites": [["Ga", "2b", "1/3", "2/3", 0], ["N", "2b", "1/3", "2/3", 0.3769]], "relaxed_in": "r²SCAN", "starting_structure": "a calculated one from the Materials Project"}, "values": {"mean_charges_e": {"Ga": 1.66, "N": -1.66}, "mean_basin_volumes_Å3": {"Ga": 9.2, "N": 13.5}}, "ground_state": {"method": "r²SCAN", "program": "our DFT code", "energy_above_hull_meV_per_atom": 0, "magnetic_order": "none"}, "run_times": {"this_property": ["Our DFT code, r²SCAN single point with Bader charges (4 atoms, 1,008 k-points): 3 s on 4 vCPUs (AMD EPYC)."]}}